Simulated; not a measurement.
{"formula": "Sb2S", "space_group": "P-3m1", "property": "relaxed structure and formation energy", "method": {"name": "r²SCAN+rVV10", "program": "dft", "known_error": "On layered crystals in our tests, it missed measured formation enthalpies by 0.08 eV per atom and volumes by 1.9% on average. Its competing phases and elements may have used any of our builds. Put on one zero, their energies agreed within 0.13 meV per atom in nine of ten, but about one magnetic run in fifty ended in another state."}, "notes": ["A learned potential took the relaxation's first steps, and DFT finished it. No distortion of lower symmetry was looked for, except any that an order of spins or orbitals brings, so the crystal may be unstable against one.", "The values with spin–orbit coupling rest on a further run, with no atom moved. All the others leave it out.", "The hull is built from a list of measured and predicted phases of these elements, in the same method. Most of those were relaxed by a learned potential and then loosely by DFT, which in a few left the potential's cell as it was.", "A label such as Sb1 counts that element's sites, in the structure's order.", "The formation energy is relative to rhombohedral Sb and orthorhombic S₈.", "Our list of phases has no other structure of this formula, so none was compared."], "caution": "Some of these results are doubtful; see the notes after them.", "structure": {"cell": {"a": 4.096, "c": 16.978}, "sites": [["Sb", "2c", 0, 0, 0.3291], ["Sb", "2d", "1/3", "2/3", 0.0988], ["Sb", "2d", "1/3", "2/3", 0.4234], ["S", "1a", 0, 0, 0], ["S", "2d", "1/3", "2/3", 0.8224]], "relaxed_in": "r²SCAN+rVV10", "before_relaxation": {"source": "a calculated one from the Alexandria database", "space_group": "P-3m1", "cell": {"a": 4.131, "c": 17.23}, "sites": [["Sb", "2c", 0, 0, 0.3287], ["Sb", "2d", "1/3", "2/3", 0.0983], ["Sb", "2d", "1/3", "2/3", 0.4234], ["S", "1a", 0, 0, 0], ["S", "2d", "1/3", "2/3", 0.8235]]}}, "values": {"formation_energy_eV_per_atom": -0.111, "energy_above_hull_meV_per_atom": 66, "cohesive_energy_eV_per_atom": 3.0, "band_gap_eV": 0.0, "states_at_fermi_level_per_eV_per_atom": 0.04, "unenhanced_sommerfeld_coefficient_mJ_per_K2_per_mol_of_atoms": 0.1, "density_g_per_cm3": 5.57, "volume_Å3_per_atom": 27.41, "magnetic_order": "none", "formation_energy_with_spin_orbit_eV_per_atom": -0.106, "band_gap_with_spin_orbit_eV": 0.0, "states_at_fermi_level_with_spin_orbit_per_eV_per_atom": 0.03, "dimensions_of_bonding": 2, "is_polar": false, "nearest_neighbours_Å": {"Sb–S": 2.72, "Sb–Sb": 2.86}, "neighbours": {"Sb1": "3 Sb at 2.86 Å [trigonal pyramid]", "Sb2": "6 S (3 at 2.72 and 3 at 2.90 Å) [SbS₆ octahedron, angles 86 to 98°]", "Sb3": "3 Sb at 2.86 Å [trigonal pyramid]", "S1": "6 Sb at 2.90 Å [SSb₆ octahedron]", "S2": "3 Sb at 2.72 Å"}, "lowest_mixture_of_other_formulas": [{"formula": "Sb2S3", "space_group": "Pnma", "share_of_atoms": 0.556, "formation_energy_eV_per_atom": -0.319, "structure_is_from": "the Materials Project"}, {"formula": "Sb", "share_of_atoms": 0.444}], "energy_above_that_mixture_meV_per_atom": 66}, "notes_on_the_results": {"notes": ["The states at the Fermi level are averaged over about 0.1 eV. Its bands overlap so little that this average may be what gives it most of them, so they and the Sommerfeld coefficient are only rough.", "Through its 6 S, Sb2 shares edges with 9 Sb, and corners with 3 Sb (Sb–S–Sb 180°).", "The strongest bonds, judged by their lengths, form layers, and the shortest contact between those is Sb–S at 3.49 Å.", "No moments survive from a start with parallel spins.", "It has no gap, as the valence and conduction bands overlap, by at least 0.08 eV.", "With spin–orbit coupling any gap is at most 0.03 eV.", "Its bands, in r²SCAN+rVV10, touch or overlap only slightly, and that functional can close a real gap."]}, "run_times": {"relaxation_and_ground_state": ["The learned potential PET-MAD, first guess at the structure, which DFT may not use (9 atoms): 10 s on 4 vCPUs (AMD EPYC).", "r²SCAN+rVV10 single point, 3 runs (9 atoms): from 5 s (72 k-points, light settings) to 23 s (36 k-points, spin-polarised) on 4 vCPUs, summing to 43 s.", "r²SCAN+rVV10 relaxation, 3 runs (9 atoms): from 14 s (225 k-points, 7 steps) to 22 s (98 k-points, 7 steps) on 4 vCPUs, summing to 57 s.", "r²SCAN+rVV10 single point with band energies, 4 runs (9 atoms, 144 k-points): from 5 s (bands at 11 k-points) to 48 s (bands at 342 k-points) on 4 vCPUs, summing to 71 s.", "r²SCAN+rVV10 single point with band energies (9 atoms, 144 k-points, bands at 42 k-points): 7 s on 16 vCPUs (AMD EPYC).", "r²SCAN+rVV10 single point with density of states (9 atoms, 98 k-points, 784-point k-mesh for the density of states): 37 s on 4 vCPUs (Intel Xeon Platinum 8259CL).", "r²SCAN+rVV10+SOC single point with density of states (9 atoms, 98 k-points, 784-point k-mesh for the density of states): 4.5 min on 4 vCPUs (Intel Xeon 6975P-C).", "r²SCAN+rVV10+SOC single point with band energies (9 atoms, 98 k-points, bands at 11 k-points): 14 s on 4 vCPUs (AMD EPYC 9R45).", "Together these used 35 vCPU-minutes."]}}